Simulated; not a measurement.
{"step": "cyclo[CH(O)CH2CH2CHCHCH]* → cyclo[CH(O)CH2CHCHCHCH]* + H*", "face": "Rh(111)", "about": "Part of a network of reactions for the thermal atomic layer deposition of Rh on itself. The slab was cut from the crystal at rev-vdW-DF2's lattice (a = 3.811 Å), and is 6.6 Å thick, with its lowest 50% of atoms held. In rev-vdW-DF2's tests of this slab with Cl, CO and an adatom, a finer k-mesh than the energies' moved an energy of adsorption by up to 0.01 eV (0.6%), a wider cell (where the site was the same) by 0.04 eV (2.1%), and more held layers by 0.06 eV (3.0%), where the percentages are of those energies' mean size. The clean slab has no moment in rev-vdW-DF2, but r²SCAN+rVV10 has a magnetic state that is 3 meV an atom lower, which isn't used.", "method": "Plane-wave PAW DFT in our DFT code. rev-vdW-DF2 made the structures and vibrations, from starts that learned potentials proposed, and r²SCAN+rVV10, optB88-vdW and RPBE are single points on those structures. optB88-vdW is close kin to rev-vdW-DF2, so their agreement shows little, and RPBE has no dispersion, so it binds large fragments too weakly. A star marks what is adsorbed. Each fragment is alone in its cell on a clean face, where a film that grows is crowded and rough. Energies are electronic, with no zero-point energy unless they say so. The slab is Rh64, with its lowest 32 atoms held, in a cell of 1.01 nm² by 25 Å, with a dipole correction. Its k-mesh is 2×2 shifted for structures and 3×3 shifted for energies, which are extrapolated from a Gaussian smearing of 0.2 eV. Each energy had a search for lower electronic states. rev-vdW-DF2's also tested for a magnet, and the other methods have spin only where it found one. Wavenumbers are with the slab held still, so by the reduced mass the stretch of a bond to one of its atoms is too low, by up to about half where that atom is much the lighter. Reactants and products are each at their lowest found, and apart, from runs that aren't among those timed here. Atoms count as bonded within 1.22 times the sum of their covalent radii plus 0.1 Å, and hollows of different stacking aren't told apart.", "search": "The learned potential PET-MAD began 18 scans and 40 guesses with the bonds half made, and refined the lowest, which it also tried at 24 other places. Another learned potential climbed from 32 copies of the lowest tops. DFT tried 3 of the lowest paths, and a lower one may exist. Moves between sites and conformers are taken to be faster than the step. One calculator jumped between all these structures, which is the likely cause of any warning on its trajectory's energy.", "known_errors": ["Against 15 barriers of small molecules on Ru, Rh, Ir and NiAl, derived from measurements (three are those of functionals that match molecular beams, one of them RPBE), the mean absolute error was 0.41 eV (46% of the mean size) in rev-vdW-DF2, 0.50 (55%) in r²SCAN+rVV10, 0.35 (39%) in optB88-vdW and 0.16 (18%) in RPBE. On average rev-vdW-DF2 put the 7 from the gas 0.56 eV (77%) too low, the 5 splittings on the surface 0.29 eV (31%) too low and the 3 recombinations 0.28 eV (22%) too high. In rev-vdW-DF2, 29 differences between them of over 0.2 eV (0.87 on average) were 58% off, and 86% had the right sign. So rev-vdW-DF2 missed our pass mark (0.2 eV and 25%, with differences under 50% off and 85% right in sign). RPBE met it. Trends between faces are barely tested. No measured case had a halogen, a precursor or a large ligand, or was on Mo or a silicide.", "A random 162 steps were searched again on PET-MAD alone, about three times as hard and from another seed. In rev-vdW-DF2 its top was over 0.1 eV lower (about 14% of a typical barrier) in 24, and that much higher in 11. Only 10 of the lower ones were converged saddles that lead to the products, and those were at most 0.5 eV lower.", "As a test of the program alone, VASP made r²SCAN+rVV10 single points on the same structures for 1099 steps of smaller fragments without spin. Its barriers differed from our DFT code's by a mean 0.004 eV (0.6% of their mean size), and by at most 0.03."], "outcome": "The top is a saddle that was converged on DFT's forces, with a negative curvature along its mode. DFT relaxations from its two sides gave the structures before and after it. Those could stop at 0.05 eV/Å, so either may be a shelf and no true minimum.", "top_above_the_reactants_eV": {"rev-vdW-DF2": 0.5, "r²SCAN+rVV10": 0.47, "optB88-vdW": 0.6, "RPBE": 0.67, "range": "0.20 eV, 36% of their mean size (0.13 eV without RPBE)"}, "reaction_energy_eV": {"rev-vdW-DF2": -0.17, "r²SCAN+rVV10": -0.26, "optB88-vdW": -0.09, "RPBE": 0.0, "range": "0.26 eV, 200% of their mean size (0.17 eV without RPBE)", "signs": "too near zero to tell"}, "rates": {"about": "By transition-state theory, at kT/h over the highest in free energy of the top and the two sides, with no tunnelling, diffusion or count of equivalent paths. Where two fragments meet, a constant is per site, and is to be multiplied by both coverages. The adsorbate's atoms vibrate harmonically on a rigid slab, with imaginary modes and those under 50 cm⁻¹ raised to that, which understates the entropy of what is loosely bound.", "°C": [200, 300, 400], "forward": {"rev-vdW-DF2_zero_point_change_to_the_top_eV": -0.15, "rev-vdW-DF2_prefactor_over_the_top_at_300_°C_per_s": "4.1e+12", "log10_rate_constant_per_s": {"rev-vdW-DF2": [8.8, 9.5, 10.0], "r²SCAN+rVV10": [9.2, 9.8, 10.3], "optB88-vdW": [7.7, 8.6, 9.3], "RPBE": [7.1, 8.1, 8.8], "range": [2.1, 1.7, 1.5], "range_without_RPBE": [1.5, 1.2, 1.0]}}, "backward": {"rev-vdW-DF2_zero_point_change_to_the_top_eV": -0.03, "rev-vdW-DF2_prefactor_over_the_top_at_300_°C_per_s": "9.6e+12", "log10_rate_constant_per_s": {"rev-vdW-DF2": [6.0, 7.3, 8.2], "r²SCAN+rVV10": [5.5, 6.9, 7.8], "optB88-vdW": [5.8, 7.1, 8.0], "RPBE": [6.1, 7.4, 8.3], "range": [0.6, 0.5, 0.5], "range_without_RPBE": [0.5, 0.4, 0.4]}}}, "in_rev-vdW-DF2": {"apart": {"cyclo[CH(O)CH2CH2CHCHCH]*": "O to 2 Rh; C to 1 Rh (×3)", "H*": "H to 3 Rh", "cyclo[CH(O)CH2CHCHCHCH]*": "O to 2 Rh; C to 1 Rh (×4)"}, "along_the_path": {"before": {"eV_against_the_top_on_the_structures_mesh": -0.47, "parting_C10–H12_Å": 1.11, "bonded": "O to 2 Rh; C to 1 Rh (×3)"}, "top": {"eV_against_the_top_on_the_structures_mesh": 0.0, "parting_C10–H12_Å": 1.4, "bonded": "O to 2 Rh; C to 1 Rh (×4); H to 2 Rh"}, "after": {"eV_against_the_top_on_the_structures_mesh": -0.31, "parting_C10–H12_Å": 2.2, "bonded": "O to 2 Rh; C to 1 Rh (×4); H to 3 Rh"}}, "at_the_top": {"bonds_to_the_slab_Å": {"O1–Rh(s)": [2.08, 2.14], "C4–Rh(s)": [2.13], "C6–Rh(s)": [2.27], "C8–Rh(s)": [2.15], "C10–Rh(s)": [2.3], "H12–Rh(s)": [1.79, 2.0]}, "own_bonds_Å": {"O1–C2": 1.44, "C2–C4": 1.52, "C4–C6": 1.43, "C6–C8": 1.46, "C8–C10": 1.46, "C10–H12": 1.4, "C2–C13": 1.53, "C10–C13": 1.53}, "bader_charge_e": -0.49, "bader_charges_e": {"O1": -0.93, "C2": 0.49, "C4": -0.09, "C6": -0.1, "C8": -0.08, "C10": -0.07, "C13": 0.04}, "work_function_eV": {"clean": 5.43, "with_it": 4.17}, "d_band_centre_of_the_bonded_atoms_when_clean_eV": -1.77, "largest_move_of_a_slab_atom_Å": 0.26, "wavenumbers_cm-1": "528i 104 116 129 230 299 339 354 376 436 482 488 570 608 619 766 794 852 854 865 888 913 956 977 1053 1092 1109 1138 1184 1224 1273 1302 1311 1340 1364 1395 1400 1423 2890 2920 2984 3001 3023 3027 3040", "structure_Å": "O1 0.00 0.00 1.67; C2 0.17 -0.99 2.69; H3 -0.46 -0.65 3.53; C4 -0.31 -2.36 2.26; H5 -1.34 -2.60 2.55; C6 0.59 -3.46 2.14; H7 0.21 -4.47 2.32; C8 2.04 -3.29 2.19; H9 2.63 -4.16 2.47; C10 2.58 -1.96 2.47; H11 3.58 -1.97 2.90; H12 2.90 -1.19 1.34; C13 1.63 -1.00 3.18; H14 1.63 -1.31 4.24; H15 2.01 0.04 3.15; Rh(s) -1.41 -0.19 0.07; Rh(s) 1.25 -0.14 0.01; Rh(s) -0.12 -2.62 0.15; Rh(s) 2.63 -2.58 0.25; Rh(s) 3.98 -0.18 0.00"}}, "run_times": ["a search for a fragment's poses with the learned potential PET-MAD (79 atoms): 471 s on 16 vCPUs (AMD EPYC).", "a search for a step's saddles with the learned potential PET-MAD (79 atoms): 723 s on 16 vCPUs (Intel Xeon).", "rev-vdW-DF2 search for a saddle and its ends in our DFT code, with the learned potential PET-MAD choosing the steps (79 atoms): 1,642 s on 16 vCPUs (Intel Xeon).", "rev-vdW-DF2 relaxation of a slab in our DFT code (64 atoms): 27 s on 16 vCPUs (AMD EPYC).", "rev-vdW-DF2 single point on a slab in our DFT code, with a search for lower electronic states, 3 runs (64 to 79 atoms): 18 to 375 s each on 16 vCPUs (AMD EPYC, Intel Xeon).", "r²SCAN+rVV10 single point on a slab in our DFT code, with a search for lower electronic states, 2 runs (64 to 79 atoms): 101 to 268 s each on 16 vCPUs (AMD EPYC, Intel Xeon).", "optB88-vdW single point on a slab in our DFT code, with a search for lower electronic states, 2 runs (64 to 79 atoms): 40 to 147 s each on 16 vCPUs (AMD EPYC, Intel Xeon).", "RPBE single point on a slab in our DFT code, with a search for lower electronic states, 2 runs (64 to 79 atoms): 29 to 135 s each on 16 vCPUs (AMD EPYC, Intel Xeon).", "searches for saddles and their ends with a learned potential, and not DFT (79 atoms): 17 s on one shared H100.", "rev-vdW-DF2 force constants of an adsorbate by finite differences in our DFT code, 3 runs (79 atoms): 458 to 671 s each on 16 vCPUs (AMD EPYC, Intel Xeon)."]}